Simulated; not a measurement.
{"formula": "Sc3In", "space_group": "P6_3/mmc", "property": "surface energy and work function", "of": {"face": "(1 0 -1 0)", "termination": "ScIn, with 2 Sc at 0.92 Å beneath it as cut"}, "method": {"name": "r²SCAN on a slab", "program": "dft", "known_error": "In our r²SCAN tests on four faces of Fe and Ni, work functions were 0.25 to 1.0 eV too low, and Fe's mean surface energy matched measurement; other magnets' are untested."}, "notes": ["The slab was started in the crystal's magnetic order, and no other was tried at the face.", "The surface stress is rough: in our test on one face of a metal, it went from 0.8 to 1.9 N/m with the mesh and the thickness.", "The moments are sizes, for each element's outermost atoms, however deep those lie. Each is within a sphere whose radius is about 0.4 of its atom's shortest bond, so a change in that bond at the face changes the value by that alone.", "The cut breaks 24.0 Sc–In (3.18 to 3.20 Å) and 12.0 Sc–Sc (3.15 Å) bonds per nm², for the two new faces together.", "The slab is bare and stoichiometric. A learned potential (PET-OMat) chose its cut and starting positions, from which r²SCAN relaxed it. A reconstruction may have been missed, and no other thickness was tried.", "The remaining notes are on the crystal's structure and ground state.", "r²SCAN can give a metal moments that are too large, or that the real one lacks, and can choose the wrong order."], "structure": {"cell": {"a": 6.402, "c": 5.215}, "sites": [["Sc", "6h", 0.8307, 0.6614, 0.25], ["In", "2c", "1/3", "2/3", 0.25]], "relaxed_in": "r²SCAN", "starting_structure": "a measured one from the Crystallography Open Database", "slab": {"atoms": 16, "thickness_A": 11.1, "surface_cell": {"a": 5.22, "b": 6.4, "gamma": 90.0}}}, "values": {"surface_energy_J_per_m2": 1.27, "work_function_eV": 3.87, "tensile_surface_stress_averaged_over_directions_N_per_m": 1.1, "outer_atoms_move_out_from_slab_middle_A": {"In": -0.14, "Sc": 0.03}, "moment_within_spheres_of_topmost_atoms_μB": {"Sc": 0.0}, "their_moment_within_spheres_in_the_crystal_μB": {"Sc": 0.46}}, "ground_state": {"method": "r²SCAN", "program": "dft", "energy_above_hull_meV_per_atom": 0, "magnetic_order": "ferromagnetic"}, "run_times": {"this_property": ["The learned potential PET-OMat, first guess at the structure, which DFT may not use (8 atoms): 10 s on 4 vCPUs (AMD EPYC).", "The learned potential PET-OMat, screening and relaxations of candidate slabs, 3 runs (at most 96 atoms): from 17 s (1 face) to 2.0 min (12 faces) on 16 vCPUs (AMD EPYC), summing to 2.9 min.", "r²SCAN relaxation in a fixed cell, 4 runs (spin-polarised, cell with vacuum): from 22 s (16 atoms, 36 k-points, 4 steps) to 2.2 min (24 atoms, 36 k-points, 4 steps) on 16 vCPUs (AMD EPYC), summing to 4.5 min.", "r²SCAN single point, 6 runs (spin-polarised): from 19 s (8 atoms, 1,053 k-points) to 2.8 min (24 atoms, 81 k-points, cell with vacuum) on 16 vCPUs (AMD EPYC), summing to 6.0 min.", "Together these used 3.6 vCPU-hours.", "These runs were for 3 cuts of its faces together."]}}